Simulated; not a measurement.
{"formula": "LaAg2", "space_group": "P6/mmm", "property": "relaxed structure and formation energy", "method": {"name": "r²SCAN", "program": "dft", "known_error": "On alloys and other crystals with few anions or none in our tests, it missed measured formation enthalpies by 0.05 eV per atom and volumes by 1.5% on average. Its competing phases and elements may have used any of our builds. Put on one zero, their energies agreed within 0.13 meV per atom in nine of ten, but about one magnetic run in fifty ended in another state."}, "notes": ["A learned potential took the relaxation's first steps, and DFT finished it. No distortion of lower symmetry was looked for, except any that an order of spins or orbitals brings, so the crystal may be unstable against one.", "The hull is built from a list of measured and predicted phases of these elements, in the same method. Most of those were relaxed by a learned potential and then loosely by DFT, which in a few left the potential's cell as it was.", "In our tests the cohesive energies of 22 transition metals missed by 0.4 eV per atom on average, and a compound carries its elements' errors in proportion.", "The states at the Fermi level are averaged over about 0.1 eV.", "The formation energy is relative to double hcp La and fcc Ag."], "values": {"formation_energy_eV_per_atom": -0.293, "energy_above_hull_meV_per_atom": 7, "cohesive_energy_eV_per_atom": 3.52, "band_gap_eV": 0.0, "states_at_fermi_level_per_eV_per_atom": 0.77, "unenhanced_sommerfeld_coefficient_mJ_per_K2_per_mol_of_atoms": 1.83, "density_g_per_cm3": 7.93, "volume_Å3_per_atom": 24.76, "magnetic_order": "none", "dimensions_of_bonding": 3, "is_polar": false, "nearest_neighbours_Å": {"Ag–Ag": 2.77, "La–Ag": 3.34}, "neighbours": {"La": "12 Ag at 3.34 Å and 2 La at 3.73 Å", "Ag": "3 Ag at 2.77 Å and 6 La at 3.34 Å"}, "lowest_mixture_of_other_formulas": [{"formula": "La2Ag3", "space_group": "Cmcm", "share_of_atoms": 0.556, "formation_energy_eV_per_atom": -0.269, "structure_is_from": "Alexandria"}, {"formula": "LaAg3", "space_group": "Cmcm", "share_of_atoms": 0.444, "formation_energy_eV_per_atom": -0.26, "structure_is_from": "OQMD"}], "energy_above_that_mixture_meV_per_atom": -28}, "structure": {"cell": {"a": 4.793, "c": 3.734}, "sites": [["La", "1a", 0, 0, 0], ["Ag", "2d", "1/3", "2/3", 0.5]], "relaxed_in": "r²SCAN", "before_relaxation": {"source": "a calculated one from the Alexandria database", "space_group": "P6/mmm", "cell": {"a": 4.844, "c": 3.72}, "sites": [["La", "1a", 0, 0, 0], ["Ag", "2d", "1/3", "2/3", 0.5]]}}, "notes_on_the_results": {"notes": ["The crystal lies 7 meV per atom above another structure of this formula, one from the Materials Project in space group Imma. That structure has a formation energy of −0.300 eV per atom and 24.3 Å³ per atom, and is listed with 6 atoms in its primitive cell. On its own mesh of k-points, that structure's gap is zero in r²SCAN. The Materials Project or the COD lists a sample in that space group.", "The relaxed crystal is itself among the listed phases, one built by analogy with a form of PrAg₂.", "No lower state came from starting with parallel or opposed spins."]}, "run_times": {"relaxation_and_ground_state": ["The learned potential PET-MAD, first guess at the structure, which DFT may not use (3 atoms): 14 s on 4 vCPUs (AMD EPYC).", "r²SCAN single point, 12 runs: from 6 s (3 atoms, 640 k-points, light settings) to 25 s (6 atoms, 320 k-points, spin-polarised, light settings) on 4 vCPUs (AMD EPYC), summing to 2.4 min.", "r²SCAN relaxation (3 atoms, 704 k-points, 5 steps): 12 s on 4 vCPUs (AMD EPYC).", "r²SCAN relaxation (3 atoms, 3,528 k-points, 6 steps): 11 s on 16 vCPUs (AMD EPYC).", "r²SCAN single point with band energies (3 atoms, 704 k-points, bands at 248 k-points): 9 s on 4 vCPUs (AMD EPYC).", "Together these used 15 vCPU-minutes."]}}